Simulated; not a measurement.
{"formula": "Pt3In2Sb", "space_group": "Cmcm", "property": "optical response and colour of a metal", "method": {"name": "r²SCAN", "program": "dft", "known_error": "In our tests on 21 metals, its reflectance near 633 nm missed the measured one by 4 percentage points in the median, but by 19 to 28 in copper, TiN and AuAl₂, and in an earlier test by 38 in VN."}, "notes": ["The spectrum is that of independent particles, without local fields or spin–orbit coupling. The free electrons' damping isn't calculated, but taken as 0.1 eV. The transitions between bands are smeared by 0.1 eV, and their lifetimes, which would smooth peaks and dips, are left out.", "A reflectance is a flat surface's at normal incidence, and the colour is that of its mirror reflection in daylight. They and ε are means over polarisations. The film is free-standing and has that mean ε, and the sunlight is AM1.5G. The sphere is far smaller than the wavelength, and a value for a range is a mean over photon energy.", "The lowest plasmon is taken as the first energy at which ε₁ rises through zero with an ε₂ under 2, or under 5 if that zero is sharp. The strongest peak of energy loss can lie far higher. Over 8 eV ε₁ often grazes zero, so the plasmon can be many eV wide, and another zero could have counted. Its energy hasn't been tested against measurement."], "values": {"unscreened_plasma_energy_of_free_electrons_eV": 5.56, "least_unscreened_plasma_energy_over_polarisations_eV": 4.96, "polarisation_of_plasmon_and_onset": "along b", "lowest_plasmon_eV": 13.36, "interband_onset_eV": null, "reflectance_percent": {"450 nm": 50, "550 nm": 56, "633 nm": 60, "650 nm": 61}, "permittivity_at_633_nm": {"ε1": -6.6, "ε2": 12}, "interband_ε2": {"0.5 eV": 92, "0.75 eV": 40, "1 eV": 30, "1.25 eV": 24, "1.5 eV": 16, "2 eV": 12, "3 eV": 11, "5 eV": 7.5}, "plasmonic_quality_−ε1/ε2_at_633_nm": 0.54, "colour_CIELAB": {"L*": 80, "a*": 2, "b*": 6, "C*": 6}, "sunlight_absorbed_by_an_opaque_piece_percent": 35, "daylight_through_a_10_nm_film_percent": 36, "width_of_hyperbolic_range_eV": 0.0, "absorption_of_a_small_sphere_in_water_um2_per_um3": {"400 to 700 nm": 19, "700 to 1350 nm": 5.9}, "mean_interband_ε2_from_800_to_2500_nm": 35}, "structure": {"cell": {"a": 12.4, "b": 7.145, "c": 5.513}, "sites": [["Pt", "4a", 0, 0, 0], ["Pt", "8e", 0.3405, 0, 0], ["In", "8g", 0.1721, 0.1632, 0.25], ["Sb", "4c", 0, 0.6773, 0.25]], "relaxed_in": "r²SCAN", "starting_structure": "a calculated one from the Alexandria database"}, "ground_state": {"method": "r²SCAN", "program": "dft", "energy_above_hull_meV_per_atom": 0, "magnetic_order": "none"}, "notes_on_the_results": {"notes": ["The free electrons' plasma energy is 5.56 eV (5.7 along a, 5.9 along b and 5.0 along c). The plasmon is given for light polarised along b, where the crystal conducts best. With the transitions between bands, the lowest plasmon lies at 13.36 eV, where that polarisation's ε₁ rises through zero and ε₂, with the free electrons' part, is 1.6.", "For light polarised along b, the ε₂ of the transitions between bands is already over 1 at 0.3 eV, the lowest energy that is looked at, so no onset is given. A clear window, in which it stays under 1 just above the plasmon, is looked for only where the plasmon lies under 5 eV.", "At 633 nm, by axis, ε is −9.5 + 13i along a, −16 + 11i along b and 5.4 + 12i along c. Depending on the polarisation, it reflects 65% along a, 76% along b and 40% along c, a contrast of 36 points.", "The absorption of a small sphere of it in water has no strong, clear peak between 0.5 and 5 eV, but rises to 70 μm² per μm³ by 5 eV. The sphere's plasmon needs ε₁ near −3.5 and a small ε₂.", "From 1.52 eV to 4.72 eV, ε₁ is negative for one polarisation and positive for another. But to count as hyperbolic it has to be larger in size than ε₂ in both, and no such range is 0.05 eV wide. Within that stretch it comes nearest at 1.80 eV, where ε is −13 + 13i along a, −21 + 13i along b and 6.1 + 9.5i along c."]}, "run_times": {"this_property": ["r²SCAN single point with independent-particle optics (12 atoms, 252 k-points, 126-point k-mesh for the optics, 198 bands, k·p interpolation between the k-points): 3.0 min on 4 vCPUs (AMD EPYC)."]}}